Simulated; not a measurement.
{"formula": "NiSnAs", "space_group": "Pmn2_1", "property": "Bader charges", "method": {"name": "r²SCAN, with Bader's analysis of the density", "program": "our DFT code", "known_error": "In our tests on over 100 crystals, our DFT code's and VASP's mean charges of an element differed by 0.01 e in the median, and by about 0.3 e at most, in perchlorates, where our DFT code's match a calculation with all the electrons."}, "notes": ["A Bader charge is not an oxidation state: in a salt it's usually smaller, and in an alloy it also counts how the atoms share the space.", "Our own script averages the atoms' charges, and gives any maximum of the density on a bond between two like atoms of a non-metal or metalloid to those atoms.", "Electrons between the atoms, as in an electride, count as an atom's unless the density has a maximum there.", "The values leave out spin–orbit coupling."], "structure": {"cell": {"a": 3.432, "b": 5.108, "c": 6.255}, "sites": [["Ni", "2a", 0, 0.2108, 0], ["Sn", "2a", 0, 0.4461, 0.3629], ["As", "2a", 0, 0.046, 0.6472]], "relaxed_in": "r²SCAN", "starting_structure": "a calculated one, made by putting other elements into a structure from the Materials Project or the Crystallography Open Database and relaxing it with the learned potential PET-OMat"}, "values": {"mean_charges_e": {"Ni": -0.22, "Sn": 0.52, "As": -0.3}, "mean_basin_volumes_Å3": {"Ni": 13.3, "Sn": 21.1, "As": 20.3}}, "ground_state": {"method": "r²SCAN", "program": "our DFT code", "energy_above_hull_meV_per_atom": 30, "magnetic_order": "none"}, "notes_on_the_results": {"notes": ["The remaining notes are on the crystal's structure and ground state.", "The crystal lies 30 meV per atom above another structure of this formula, one from Alexandria in space group P2_1/c."]}, "run_times": {"this_property": ["Our DFT code, r²SCAN single point with Bader charges (6 atoms, 792 k-points): 35 s on 4 vCPUs (AMD EPYC)."]}}